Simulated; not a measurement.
{"molecule": "SiH3(iPr)", "what": "The cross section and rate for the ionisation of isopropylsilane by electrons, with its polarisability, in the gas", "formula": "C3H10Si", "ligands": {"iPr": "isopropyl"}, "about": "Each species is calculated as one molecule in vacuum, in its lowest form found. Molecules are chosen to fill series, and some have never been made.", "series": ["The ions of MH3(iPr), in the gas", "The ions of Si(iPr)X3, in the gas", "The ions of SiH3X, in the gas", "The ions of SiH₄₋ₙ(iPr)ₙ, in the gas"], "method": {"structure": "The lowest form found of the neutral, a singlet, from starts that the learned potential OrbMol-v2 proposed. It was relaxed in ωB97X-D3(BJ), in PySCF.", "cross_section": "The binary-encounter-Bethe (BEB) model of Kim and Rudd (Phys. Rev. A 50, 3954), a formula with no fitted constant, on the binding and kinetic energies of Hartree–Fock orbitals from PySCF 2.15.1. Those are in def2-TZVP. The level with the largest share (98%) of the orbital that ωB97X-D3(BJ)'s ion lacks is moved to ωB97M-V's vertical ionisation energy, as is any that lies above that, and the others keep Hartree–Fock's energies, which are often too deep. The rates depend strongly on those levels, so they're rougher than the peak. It's the total over all the ions that a collision gives, but leaves out excitation followed by autoionisation. Orbitals of like energies are listed together. Atoms beyond Ne have that basis uncontracted, and SBKJC core potentials, after Huo and Kim (Chem. Phys. Lett. 319, 576). Ionisation from those cores is left out.", "on_G₀W₀'s_levels": "The same sum, on ωB97X-D3(BJ)'s orbitals in that basis, with their binding energies from PySCF's G₀W₀ (density-fitted, by analytic continuation), and with no level moved. Each estimates a band of the photoelectron spectrum, without spin–orbit coupling, though beyond about 20 eV a real band often breaks up into satellites. Levels that DFT puts deeper than 40 eV only keep DFT's energies, and are marked so. A level's make-up is Löwdin's, in the free atoms' orbitals.", "dipole_and_polarisability": "ωB97M-V without its VV10 term, in PySCF, with all electrons in x2c-TZVPPall and diffuse functions. The polarisability is the electronic part alone, from the dipole in small static fields."}, "checks_against_measurements": ["On 13 measured peak cross sections of main-group molecules (etchants, CO2 and halides of Si, Ga, Ge and Sn), BEB on Hartree–Fock's levels is off by a mean of 1.54 Å² (20.6%), and it misses the limits that were set beforehand (20% in values, 50% in their differences, and 85% of those with the right sign). Its mean signed error is -9.8%, and its largest is 3.71 Å². Its differences between related molecules are 38% off, and 10 of the 11 that are clearly not zero have the right sign. On those 13, BEB on G₀W₀'s levels is off by 22.7%, and misses the limits too. On 7 more (alcohols, oxides of nitrogen and C2H2), which are too few to judge, the two are off by 12.5% and 20.6%, or 16.1% and 19.5% with a rough value for SiMe4.", "The rates, and the cross sections away from the peak, aren't checked.", "On 240 measured photoelectron bands up to 20 eV, of 50 small closed-shell molecules with no metal (matched in order), G₀W₀ is off by a mean of 0.24 eV (1.6%) and at most 1.0 eV, which passes the limit of 3% that was set beforehand. On 58 measured first bands of closed shells, many with heavy atoms, G₀W₀ is off by a mean of 0.15 eV (1.3%) and at most 0.5 eV, which passes the limit of 3% that was set beforehand. Radicals' aren't checked.", "On 16 measured polarisabilities (of hydrides, halides, three metallocenes and OsO4), ωB97M-V is off by a mean of 0.31 Å³ (3.6%), which passes the limit of 6% that was set beforehand, as do its trends. It had no case like this one, so this counts as unchecked."], "vertical_ionisation_energy_eV": {"ωB97M-V": 10.32, "PBE0-D3(BJ)": 10.11, "r²SCAN-D4": 9.98, "B2GP-PLYP-D3(BJ)": 10.31, "CCSD(T)": 10.45}, "Hartree–Fock_orbitals_[binding_eV,kinetic_eV,electrons]": [[11.2, 27.9, 2, "moved to the ionisation energy"], [12.7, 20.0, 4], [13.2, 29.8, 2], [13.3, 24.9, 2], [14.6, 26.6, 2], [15.3, 26.6, 2], [15.9, 22.9, 2], [16.8, 24.1, 2], [19.0, 15.3, 2], [21.9, 29.5, 2], [25.3, 34.7, 2], [28.8, 33.7, 2], [305.3, 435.9, 6]], "BEB_cross_section_Å²": {"12 eV": 0.227, "15 eV": 1.34, "20 eV": 4.23, "30 eV": 8.49, "50 eV": 11.8, "70 eV": 12.4, "100 eV": 11.9, "200 eV": 9.18, "500 eV": 5.27, "1000 eV": 3.16}, "its_peak": {"eV": 70, "Å²": 12.4}, "BEB_rate_coefficient_for_Maxwellian_electrons_m³_per_s": {"kT = 2 eV": {"value": 2e-16, "with_the_methods'_highest_and_lowest_ionisation_energies": [1.9e-16, 2.2e-16]}, "kT = 3 eV": {"value": 1.9e-15, "with_the_methods'_highest_and_lowest_ionisation_energies": [1.9e-15, 2.1e-15]}, "kT = 5 eV": {"value": 1.5e-14, "with_the_methods'_highest_and_lowest_ionisation_energies": [1.4e-14, 1.5e-14]}, "kT = 10 eV": {"value": 8.3e-14, "with_the_methods'_highest_and_lowest_ionisation_energies": [8.2e-14, 8.4e-14]}}, "on_G₀W₀'s_levels": {"G₀W₀_levels_[binding_eV,kinetic_eV,electrons,make-up]": [[10.7, 28.2, 2, "52% C 2p, 26% H 1s"], [12.1, 20.9, 4, "52% H 1s, 24% Si 3p"], [12.5, 30.3, 2, "60% C 2p, 33% H 1s"], [12.7, 24.3, 2, "44% H 1s, 39% C 2p"], [13.9, 27.2, 2, "59% C 2p, 38% H 1s"], [14.4, 27.0, 2, "66% C 2p, 27% H 1s"], [15.0, 23.3, 2, "53% C 2p, 34% H 1s"], [15.7, 24.6, 2, "64% C 2p, 27% H 1s"], [17.6, 16.9, 2, "38% H 1s, 28% Si 3s"], [19.7, 28.6, 2, "30% H 1s, 28% C 2s"], [22.5, 35.7, 2, "49% C 2s, 34% H 1s"], [25.0, 34.3, 2, "62% C 2s, 23% H 1s"], [279.5, 435.5, 6, "99% C 1s", "DFT's"]], "BEB_cross_section_Å²": {"12 eV": 0.164, "15 eV": 1.62, "20 eV": 4.91, "30 eV": 9.55, "50 eV": 12.9, "70 eV": 13.4, "100 eV": 12.8, "200 eV": 9.85, "500 eV": 5.62, "1000 eV": 3.37}, "its_peak": {"eV": 68, "Å²": 13.4}, "BEB_rate_coefficient_for_Maxwellian_electrons_m³_per_s": {"kT = 2 eV": 2.2e-16, "kT = 3 eV": 2.2e-15, "kT = 5 eV": 1.7e-14, "kT = 10 eV": 9.3e-14}, "agreement": "Its first level, at 10.66 eV, is 3% above ωB97M-V's vertical ionisation energy. Its peak is 9% above that on Hartree–Fock's levels, and its rate at kT = 3 eV is 16% above theirs."}, "in_ωB97M-V": {"dipole_moment_D": 0.87, "mean_polarisability_Å³": 10.1}, "atoms_in_ωB97X-D3(BJ)_Å": "Si 0.000 0.000 0.000; H -0.232 1.382 0.503; H -0.543 -0.961 1.001; H -0.750 -0.175 -1.274; C 2.066 -1.727 -0.818; C 1.833 -0.318 -0.256; C 2.610 -0.093 1.048; H 3.139 -1.915 -0.993; H 1.708 -2.497 -0.113; H 1.538 -1.880 -1.772; H 2.178 0.420 -1.003; H 2.276 -0.793 1.833; H 3.691 -0.254 0.902; H 2.473 0.930 1.436", "run_times": ["ωB97X-D3(BJ) relaxations of a neutral species, with its vibrations, and its single points in four functionals and with spin–orbit coupling, and its ions at that structure, its Hartree–Fock orbitals and its dipole in small fields, in PySCF (14 atoms): 222 s on 4 vCPUs (AMD EPYC).", "ωB97X-D3(BJ) single points of a neutral and its cation, with the neutral's Hartree–Fock orbitals and G0W0 levels, in PySCF (14 atoms): 47 s on 4 vCPUs (AMD EPYC)."]}